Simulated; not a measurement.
{"formula": "Eu11Zn6As12", "space_group": "C2/m", "property": "magnetic ground state among collinear orders", "method": {"name": "r²SCAN+rVV10", "program": "dft", "known_error": "On compounds whose moments are Eu's in our tests, it told rightly whether a magnet has a net moment or is an antiferromagnet in 40 of 65, gave a net moment to 25 of the 51 antiferromagnets, and gave moments to all 6 that have no magnetic order. Its competing phases and elements may have used any of our builds. Put on one zero, their energies agreed within 0.13 meV per atom in nine of ten, but about one magnetic run in fifty ended in another state."}, "notes": ["The moments are spins alone, and a site's is that within a sphere whose radius is about 0.4 of its atom's shortest bond.", "A label such as Eu1 counts that element's sites, in the structure's order.", "The polarisation is averaged over about 0.1 eV.", "r²SCAN can make the volume of a compound of divalent Eu 5% too small."], "caution": "Some of these results are doubtful; see the notes after them.", "values": {"magnetic_order": "ferromagnetic", "kind_of_order_is_decided_in_this_method": true, "net_moment_μB_per_formula_unit": 76.83, "magnetisation_T": 1.29, "site_moments_μB": {"Eu1": 6.78, "Eu2": 6.8, "Eu3": 6.75, "Eu4": 6.8, "Eu5": 6.82, "Eu6": 6.81, "As1": -0.05, "As2": -0.05, "As3": -0.08, "As4": -0.05, "As5": -0.07}, "spin_polarisation_at_fermi_level_percent": 71, "list_of_orders": [{"order": "parallel spins", "energy_meV_per_magnetic_atom": 0}, {"order": "spins opposed in none of the Eu4–Eu5 pairs at 3.64 Å, none of the Eu3–Eu5 pairs at 3.67 Å, all of the Eu1–Eu4 pairs at 3.70 Å, none of the Eu6–Eu6 pairs at 3.74 Å, none of the Eu2–Eu2 pairs at 3.83 Å and none of the Eu5–Eu6 pairs at 4.04 Å", "energy_meV_per_magnetic_atom": 6.1}, {"order": "spins opposed in none of the Eu4–Eu5 pairs at 3.64 Å, none of the Eu3–Eu5 pairs at 3.67 Å, none of the Eu1–Eu4 pairs at 3.70 Å, none of the Eu6–Eu6 pairs at 3.74 Å, all of the Eu2–Eu2 pairs at 3.83 Å and none of the Eu5–Eu6 pairs at 4.04 Å", "energy_meV_per_magnetic_atom": 8.2}, {"order": "spins opposed in all of the Eu4–Eu5 pairs at 3.64 Å, all of the Eu3–Eu5 pairs at 3.67 Å, none of the Eu1–Eu4 pairs at 3.70 Å, none of the Eu6–Eu6 pairs at 3.74 Å, none of the Eu2–Eu2 pairs at 3.83 Å and all of the Eu5–Eu6 pairs at 4.04 Å", "energy_meV_per_magnetic_atom": 10.9}]}, "structure": {"cell": {"a": 29.989, "b": 4.27, "c": 11.521, "beta": 110.18}, "sites": [["Eu", "2a", 0, 0, 0], ["Eu", "4i", 0.0171, 0, 0.6761], ["Eu", "4i", 0.1133, 0, 0.5135], ["Eu", "4i", 0.1258, 0, 0.0205], ["Eu", "4i", 0.198, 0, 0.3475], ["Eu", "4i", 0.2814, 0, 0.1374], ["Zn", "4i", 0.2211, 0, 0.6657], ["Zn", "4i", 0.4004, 0, 0.2497], ["Zn", "4i", 0.4524, 0, 0.7575], ["As", "4i", 0.0864, 0, 0.2376], ["As", "4i", 0.1457, 0, 0.7857], ["As", "4i", 0.2938, 0, 0.8561], ["As", "4i", 0.3067, 0, 0.456], ["As", "4i", 0.4547, 0, 0.1203], ["As", "4i", 0.4565, 0, 0.491]], "relaxed_in": "r²SCAN+rVV10", "starting_structure": "a measured one from the Crystallography Open Database"}, "measured": ["The measured magnetic order is antiferromagnetic, with a small net ferromagnetic component, down to 1.8 K, by magnetic susceptibility and heat capacity, on a single crystal (Zhou et al., arXiv:2411.05291, 2024).", "A real order can be non-collinear, or repeat over a longer distance than any of the few arrangements that are calculated."], "ground_state": {"method": "r²SCAN+rVV10", "program": "dft", "energy_above_hull_meV_per_atom": 0}, "notes_on_the_results": {"notes": ["By their coarse meshes of k-points, the list's energies can be several meV off.", "This is the lowest state found from 49 collinear starts. The list's distances and energies, per Eu, are from rougher runs with fewer k-points, on the structure relaxed from parallel spins. With the full k-points, and relaxed only where that promised a gain, the best other state lies 6.2 meV per Eu higher. The list leaves out further states, from +9.1 up.", "It isn't a half-metal: the minority spin has a gap of 0.74 eV, but the Fermi level lies 0.09 eV above it. r²SCAN puts europium's filled 4f states too high, which often closes a gap, and then makes its magnetic order and spin polarisation unreliable. In that functional the crystal's electrons nearly fill whole bands, so the real one may well be a semiconductor.", "r²SCAN+rVV10 can choose the wrong magnetic order in a metal."]}}